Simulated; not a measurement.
{"pair": "Ar–In", "atomic_numbers": [18, 49], "series": ["Short-range repulsion between Ar and another atom", "Short-range repulsion between In and another atom"], "about": "The energy of two neutral atoms as they're pushed together, over that of the separate atoms in the same method. It sets how an ion scatters and slows in plasma etching, sputtering and implantation. Each value is that of the lowest electronic state found with the nuclei at rest. A real collision can be too fast to stay in that state, and can eject electrons, and in a solid the neighbours change the last few eV.", "method": "All-electron calculations in PySCF, spin-unrestricted, with scalar relativity (spin-free X2C), Gaussian nuclei, density fitting and no spin–orbit coupling. The basis is Dyall's uncontracted all-electron triple-zeta one, to which we added even-tempered diffuse functions, and d and f functions in its gaps. It has no counterpoise correction. Of the functionals, r²SCAN is the main one, and only ωB97M-V has a term for dispersion.", "search": "At each distance r²SCAN searched the spins and the numbers of filled σ, π, δ and φ orbitals, in the like double-zeta basis, with real orbitals and the symmetry C2v. It moved one electron at a time, tried the neighbouring distances' configurations and orbitals, and tried opposite spins on the two atoms. The other methods ranked up to twelve of its configurations within 2 eV of its lowest, in that basis. Its own lowest few and each of theirs were then run in the triple-zeta basis, where each method gives its lowest. They all start from r²SCAN's orbitals, so they can miss a state that it puts higher or lacks, as where Hartree–Fock would part the two spins further, or slide into another of the same symmetry. No solution's stability was tested, so one may be a saddle point, and too high. For each free atom, up to eight within 2 eV were run in every method. A d-block atom was also run from every high-spin filling of its s and d orbitals, and of their hybrids. Under about 100 eV, Hartree–Fock then made a like search of its own for the pair, and gives the lower of its two results. MP2 and CCSD(T) weren't run on that search's states.", "correlated_methods": "CCSD(T) is unrestricted MP2 in the triple-zeta basis, plus the difference between CCSD(T) and MP2 in the double-zeta one, without its highest empty orbitals. For the pair it's the lowest over the configurations that are lowest in r²SCAN, ωB97M-V or MP2. A run with an amplitude over 0.6 has broken down, and isn't counted, for the pair or for an atom. CCSD(T) also needs the same Hartree–Fock determinant in both bases. So under 100 eV it isn't given where a jump in the difference between their MP2 correlation energies suggests otherwise, as at about 0.2% of points. MP2 and CCSD(T) correlate the outer 29 of the 67 electrons, and are given only at distances where a gap still lies between those and the rest. In MP2 tests of four heavy pairs that freeze shallow shells, that raised the repulsion by up to 4% at 20 to 110 eV, and by up to 16% at a few eV.", "formulas": "ZBL, Kr–C and Molière aren't calculations of this pair. They're the general screened Coulomb formulas that simulators of sputtering and implantation use, with the last two on Firsov's screening length, as in SDTrimSP's manual (Mutzke et al., report IPP 2019-02).", "numerical_checks": "A sample of 89 pairs was searched again, about twice as widely. Atoms with open d shells are the hardest to search, and there is one such atom in 39 of those pairs, and two in 14. Of the sample's 1845 distances, the second search was over 0.05 eV lower at 5 (at worst by 0.08 eV, for Mg–La at 2.2 Å, or 4% of its energy of 2.11 eV), and the first at 4 (at worst by 0.12 eV, for Br–Zr at 2 Å, or 7.1% of its energy of -1.67 eV). At 24 test geometries of 12 pairs, a much finer grid, exact integrals on the same density, and dropping fewer nearly dependent functions each moved r²SCAN's repulsion by at most 0.004 eV, and at most 0.7%.", "lab_check": "This sort of pair hasn't been checked against measurements, which we have only for pairs of noble gases. Pairs of noble gases missed our check against 26 curves of 14 pairs, which were fitted to the scattering of fast beams between 1954 and 1974, and mostly come from one review (Leonas, Sov. Phys. Usp. 15, 266 (1973)). At the middles of those curves, from 0.4 to 78 eV, r²SCAN's closest approach is off by a mean 5.4% (the mark was 5%, the signed mean is +3.7% and the worst 13%), CCSD(T)'s by 5.4% and the ZBL formula's by 9.7%. In its changes between pairs, of a mean 0.61 Å, r²SCAN is off by 21% (the mark was a third), with the right sign in 219 of the 222 over 0.1 Å.", "free_atoms_in_r²SCAN": {"Ar": {"spin": 0, "highest_filled_level_eV": -10.71}, "In": {"spin": 1, "highest_filled_level_eV": -3.06}}, "energies_eV": [{"distance_Å": 0.25, "r²SCAN": 9232.9, "LDA": 9210.6, "PBE0": 9228.7, "ωB97M-V": 9234.1, "Hartree–Fock": 9246.1, "ZBL": 9281.4, "Kr–C": 9081.9, "Molière": 9085.9}, {"distance_Å": 0.3, "r²SCAN": 6170.0, "LDA": 6150.0, "PBE0": 6166.9, "ωB97M-V": 6171.4, "Hartree–Fock": 6185.5, "MP2": 6178.8, "CCSD(T)": 6179.9, "ZBL": 6023.2, "Kr–C": 5930.1, "Molière": 6142.7}, {"distance_Å": 0.35, "r²SCAN": 4196.2, "LDA": 4180.2, "PBE0": 4193.8, "ωB97M-V": 4197.4, "Hartree–Fock": 4208.3, "MP2": 4201.7, "CCSD(T)": 4203.0, "ZBL": 4079.6, "Kr–C": 4032.2, "Molière": 4346.2}, {"distance_Å": 0.4, "r²SCAN": 2941.7, "LDA": 2928.3, "PBE0": 2940.1, "ωB97M-V": 2942.9, "Hartree–Fock": 2952.8, "MP2": 2945.4, "CCSD(T)": 2946.9, "ZBL": 2857.1, "Kr–C": 2827.8, "Molière": 3175.2}, {"distance_Å": 0.45, "r²SCAN": 2132.8, "LDA": 2121.2, "PBE0": 2131.4, "ωB97M-V": 2134.1, "Hartree–Fock": 2141.9, "MP2": 2136.5, "CCSD(T)": 2137.4, "ZBL": 2055.4, "Kr–C": 2033.0, "Molière": 2373.9}, {"distance_Å": 0.5, "r²SCAN": 1589.3, "LDA": 1578.9, "PBE0": 1588.2, "ωB97M-V": 1590.7, "Hartree–Fock": 1597.7, "MP2": 1592.9, "CCSD(T)": 1593.8, "ZBL": 1511.6, "Kr–C": 1492.0, "Molière": 1805.4}, {"distance_Å": 0.6, "r²SCAN": 939.6, "LDA": 931.4, "PBE0": 938.5, "ωB97M-V": 940.2, "Hartree–Fock": 946.0, "MP2": 941.5, "CCSD(T)": 942.2, "ZBL": 861.0, "Kr–C": 844.5, "Molière": 1082.6}, {"distance_Å": 0.7, "r²SCAN": 556.2, "LDA": 549.9, "PBE0": 555.3, "ωB97M-V": 556.7, "Hartree–Fock": 560.9, "MP2": 557.0, "CCSD(T)": 557.7, "ZBL": 516.7, "Kr–C": 503.4, "Molière": 670.9}, {"distance_Å": 0.8, "r²SCAN": 336.6, "LDA": 331.9, "PBE0": 336.1, "ωB97M-V": 337.1, "Hartree–Fock": 340.3, "MP2": 336.8, "CCSD(T)": 337.5, "ZBL": 322.3, "Kr–C": 312.0, "Molière": 425.2}, {"distance_Å": 0.9, "r²SCAN": 213.5, "LDA": 209.8, "PBE0": 213.2, "ωB97M-V": 214.0, "Hartree–Fock": 216.8, "MP2": 213.5, "CCSD(T)": 214.2, "ZBL": 207.2, "Kr–C": 199.2, "Molière": 274.0}, {"distance_Å": 1.0, "r²SCAN": 141.3, "LDA": 138.3, "PBE0": 141.2, "ωB97M-V": 141.8, "Hartree–Fock": 144.5, "MP2": 141.3, "CCSD(T)": 142.0, "ZBL": 136.5, "Kr–C": 130.0, "Molière": 178.8}, {"distance_Å": 1.1, "r²SCAN": 96.29, "LDA": 93.74, "PBE0": 96.21, "ωB97M-V": 96.79, "Hartree–Fock": 99.3, "MP2": 96.34, "CCSD(T)": 96.94, "ZBL": 91.81, "Kr–C": 86.35, "Molière": 117.8}, {"distance_Å": 1.2, "r²SCAN": 66.56, "LDA": 64.37, "PBE0": 66.53, "ωB97M-V": 67.03, "Hartree–Fock": 69.35, "MP2": 66.61, "CCSD(T)": 67.18, "ZBL": 62.91, "Kr–C": 58.11, "Molière": 78.33}, {"distance_Å": 1.3, "r²SCAN": 46.21, "LDA": 44.33, "PBE0": 46.22, "ωB97M-V": 46.64, "Hartree–Fock": 48.71, "MP2": 46.26, "CCSD(T)": 46.77, "ZBL": 43.82, "Kr–C": 39.52, "Molière": 52.43}, {"distance_Å": 1.4, "r²SCAN": 32.08, "LDA": 30.49, "PBE0": 32.12, "ωB97M-V": 32.47, "Hartree–Fock": 34.24, "MP2": 32.15, "CCSD(T)": 32.59, "ZBL": 31.0, "Kr–C": 27.1, "Molière": 35.31}, {"distance_Å": 1.5, "r²SCAN": 22.28, "LDA": 20.94, "PBE0": 22.33, "ωB97M-V": 22.6, "Hartree–Fock": 24.07, "MP2": 22.36, "CCSD(T)": 22.69, "ZBL": 22.23, "Kr–C": 18.71, "Molière": 23.9}, {"distance_Å": 1.6, "r²SCAN": 15.49, "LDA": 14.37, "PBE0": 15.56, "ωB97M-V": 15.76, "Hartree–Fock": 16.96, "MP2": 15.59, "CCSD(T)": 15.83, "ZBL": 16.15, "Kr–C": 12.99, "Molière": 16.25}, {"distance_Å": 1.8, "r²SCAN": 7.559, "LDA": 6.769, "PBE0": 7.647, "ωB97M-V": 7.752, "Hartree–Fock": 8.583, "MP2": 7.668, "CCSD(T)": 7.806, "ZBL": 8.827, "Kr–C": 6.349, "Molière": 7.594}, {"distance_Å": 2.0, "r²SCAN": 3.739, "LDA": 3.166, "PBE0": 3.837, "ωB97M-V": 3.891, "Hartree–Fock": 4.509, "MP2": 3.853, "CCSD(T)": 3.938, "ZBL": 5.016, "Kr–C": 3.146, "Molière": 3.594}, {"distance_Å": 2.2, "r²SCAN": 1.861, "LDA": 1.432, "PBE0": 1.954, "ωB97M-V": 1.981, "Hartree–Fock": 2.469, "MP2": 1.963, "CCSD(T)": 2.025, "ZBL": 2.942, "Kr–C": 1.576, "Molière": 1.718}, {"distance_Å": 2.4, "r²SCAN": 0.919, "LDA": 0.59, "PBE0": 0.998, "ωB97M-V": 1.005, "Hartree–Fock": 1.4, "MP2": 0.994, "CCSD(T)": 1.045, "ZBL": 1.769, "Kr–C": 0.796, "Molière": 0.828}, {"distance_Å": 2.6, "r²SCAN": 0.44, "LDA": 0.187, "PBE0": 0.503, "ωB97M-V": 0.496, "Hartree–Fock": 0.812, "MP2": 0.484, "CCSD(T)": 0.529, "ZBL": 1.085, "Kr–C": 0.405, "Molière": 0.402}, {"distance_Å": 2.8, "r²SCAN": 0.197, "LDA": 0.003, "PBE0": 0.245, "ωB97M-V": 0.229, "Hartree–Fock": 0.476, "MP2": 0.216, "CCSD(T)": 0.254, "ZBL": 0.675, "Kr–C": 0.207, "Molière": 0.196}, {"distance_Å": 3.0, "r²SCAN": 0.076, "LDA": -0.071, "PBE0": 0.111, "ωB97M-V": 0.091, "Hartree–Fock": 0.279, "MP2": 0.078, "CCSD(T)": 0.108, "ZBL": 0.425, "Kr–C": 0.107, "Molière": 0.096}, {"distance_Å": 3.25, "r²SCAN": 0.01, "LDA": -0.091, "PBE0": 0.033, "ωB97M-V": 0.012, "Hartree–Fock": 0.142, "MP2": 0.0, "CCSD(T)": 0.022, "ZBL": 0.242, "Kr–C": 0.047, "Molière": 0.04}], "closest_approach": {"about": "The turning point of a head-on collision with that energy in the centre-of-mass frame, by interpolating each method's energies.", "values": [{"energy_eV": 1, "distance_Å": {"r²SCAN": 2.376, "LDA": 2.285, "PBE0": 2.4, "ωB97M-V": 2.402, "Hartree–Fock": 2.523, "MP2": 2.398, "CCSD(T)": 2.413, "ZBL": 2.634, "Kr–C": 2.333, "Molière": 2.348}, "formulas'_errors_in_%_of_r²SCAN's_distance": {"ZBL": 10.8, "Kr–C": -1.8, "Molière": -1.2}, "of_the_methods_but_Hartree–Fock": {"spread_in_%_of_r²SCAN's_distance": 5.4, "against_ZBL": "all stop the atoms closer together"}}, {"energy_eV": 3, "distance_Å": {"r²SCAN": 2.063, "LDA": 2.014, "PBE0": 2.073, "ωB97M-V": 2.077, "Hartree–Fock": 2.134, "MP2": 2.074, "CCSD(T)": 2.081, "ZBL": 2.192, "Kr–C": 2.014, "Molière": 2.049}, "formulas'_errors_in_%_of_r²SCAN's_distance": {"ZBL": 6.3, "Kr–C": -2.4, "Molière": -0.7}, "of_the_methods_but_Hartree–Fock": {"spread_in_%_of_r²SCAN's_distance": 3.3, "against_ZBL": "all stop the atoms closer together"}}, {"energy_eV": 10, "distance_Å": {"r²SCAN": 1.721, "LDA": 1.696, "PBE0": 1.724, "ωB97M-V": 1.727, "Hartree–Fock": 1.754, "MP2": 1.724, "CCSD(T)": 1.729, "ZBL": 1.758, "Kr–C": 1.673, "Molière": 1.727}, "formulas'_errors_in_%_of_r²SCAN's_distance": {"ZBL": 2.1, "Kr–C": -2.8, "Molière": 0.3}, "of_the_methods_but_Hartree–Fock": {"spread_in_%_of_r²SCAN's_distance": 1.9, "against_ZBL": "all stop the atoms closer together"}}, {"energy_eV": 30, "distance_Å": {"r²SCAN": 1.418, "LDA": 1.404, "PBE0": 1.419, "ωB97M-V": 1.422, "Hartree–Fock": 1.437, "MP2": 1.419, "CCSD(T)": 1.423, "ZBL": 1.41, "Kr–C": 1.373, "Molière": 1.442}, "formulas'_errors_in_%_of_r²SCAN's_distance": {"ZBL": -0.6, "Kr–C": -3.2, "Molière": 1.6}, "of_the_methods_but_Hartree–Fock": {"spread_in_%_of_r²SCAN's_distance": 1.3, "against_ZBL": "they disagree on the sign"}}, {"energy_eV": 100, "distance_Å": {"r²SCAN": 1.09, "LDA": 1.083, "PBE0": 1.09, "ωB97M-V": 1.091, "Hartree–Fock": 1.098, "MP2": 1.09, "CCSD(T)": 1.092, "ZBL": 1.078, "Kr–C": 1.064, "Molière": 1.14}, "formulas'_errors_in_%_of_r²SCAN's_distance": {"ZBL": -1.1, "Kr–C": -2.4, "Molière": 4.6}, "of_the_methods_but_Hartree–Fock": {"spread_in_%_of_r²SCAN's_distance": 0.8, "against_ZBL": "all stop the atoms farther apart"}}, {"energy_eV": 300, "distance_Å": {"r²SCAN": 0.824, "LDA": 0.821, "PBE0": 0.824, "ωB97M-V": 0.825, "Hartree–Fock": 0.827, "MP2": 0.825, "CCSD(T)": 0.825, "ZBL": 0.816, "Kr–C": 0.809, "Molière": 0.879}, "formulas'_errors_in_%_of_r²SCAN's_distance": {"ZBL": -1.0, "Kr–C": -1.9, "Molière": 6.6}, "of_the_methods_but_Hartree–Fock": {"spread_in_%_of_r²SCAN's_distance": 0.5, "against_ZBL": "all stop the atoms farther apart"}}, {"energy_eV": 1000, "distance_Å": {"r²SCAN": 0.588, "LDA": 0.586, "PBE0": 0.588, "ωB97M-V": 0.588, "Hartree–Fock": 0.589, "MP2": 0.588, "CCSD(T)": 0.589, "ZBL": 0.572, "Kr–C": 0.569, "Molière": 0.616}, "formulas'_errors_in_%_of_r²SCAN's_distance": {"ZBL": -2.7, "Kr–C": -3.2, "Molière": 4.8}, "of_the_methods_but_Hartree–Fock": {"spread_in_%_of_r²SCAN's_distance": 0.4, "against_ZBL": "all stop the atoms farther apart"}}, {"energy_eV": 3000, "distance_Å": {"r²SCAN": 0.3971, "LDA": 0.3964, "PBE0": 0.397, "ωB97M-V": 0.3972, "Hartree–Fock": 0.3976, "MP2": 0.3973, "CCSD(T)": 0.3974, "ZBL": 0.3929, "Kr–C": 0.3914, "Molière": 0.4095}, "formulas'_errors_in_%_of_r²SCAN's_distance": {"ZBL": -1.1, "Kr–C": -1.4, "Molière": 3.1}, "of_the_methods_but_Hartree–Fock": {"spread_in_%_of_r²SCAN's_distance": 0.2, "against_ZBL": "all stop the atoms farther apart"}}]}, "momentum_transfer_cross_section": {"about": "The classical scattering integral of 1 − cos θ over the impact area, at that energy in the centre-of-mass frame, by our own quadrature. A calculated curve counts only where it's positive, so the pair's attraction is left out. The nuclear stopping is the energy that the moving atom loses to one at rest, integrated over the impact area, and so is that area times half its loss in a head-on collision. It's for the elements' mean masses, and leaves out electronic stopping.", "values": [{"energy_eV": 100, "area_Å²": {"r²SCAN": 4.43, "LDA": 4.37, "PBE0": 4.43, "ωB97M-V": 4.44, "Hartree–Fock": 4.51, "MP2": 4.43, "CCSD(T)": 4.45, "ZBL": 4.3, "Kr–C": 4.17, "Molière": 4.72}, "formulas'_errors_in_%_of_r²SCAN's_area": {"ZBL": -2.9, "Kr–C": -5.8, "Molière": 6.6}, "nuclear_stopping": {"Ar on In": {"energy_in_the_laboratory_eV": 135, "eV_Å²": {"r²SCAN": 229.0, "ZBL": 222.0}}, "In on Ar": {"energy_in_the_laboratory_eV": 387, "eV_Å²": {"r²SCAN": 657.0, "ZBL": 638.0}}}}, {"energy_eV": 300, "area_Å²": {"r²SCAN": 2.59, "LDA": 2.57, "PBE0": 2.59, "ωB97M-V": 2.59, "Hartree–Fock": 2.61, "MP2": 2.59, "CCSD(T)": 2.59, "ZBL": 2.54, "Kr–C": 2.49, "Molière": 2.92}, "formulas'_errors_in_%_of_r²SCAN's_area": {"ZBL": -2.1, "Kr–C": -3.8, "Molière": 12.6}, "nuclear_stopping": {"Ar on In": {"energy_in_the_laboratory_eV": 404, "eV_Å²": {"r²SCAN": 401.0, "ZBL": 393.0}}, "In on Ar": {"energy_in_the_laboratory_eV": 1162, "eV_Å²": {"r²SCAN": 1150.0, "ZBL": 1130.0}}}}, {"energy_eV": 1000, "area_Å²": {"r²SCAN": 1.36, "LDA": 1.35, "PBE0": 1.36, "ωB97M-V": 1.36, "Hartree–Fock": 1.37, "MP2": 1.36, "CCSD(T)": 1.36, "ZBL": 1.3, "Kr–C": 1.29, "Molière": 1.52}, "formulas'_errors_in_%_of_r²SCAN's_area": {"ZBL": -4.3, "Kr–C": -5.5, "Molière": 11.9}, "nuclear_stopping": {"Ar on In": {"energy_in_the_laboratory_eV": 1348, "eV_Å²": {"r²SCAN": 703.0, "ZBL": 672.0}}, "In on Ar": {"energy_in_the_laboratory_eV": 3874, "eV_Å²": {"r²SCAN": 2020.0, "ZBL": 1930.0}}}}, {"energy_eV": 3000, "area_Å²": {"r²SCAN": 0.666, "LDA": 0.663, "PBE0": 0.665, "ωB97M-V": 0.666, "Hartree–Fock": 0.668, "MP2": 0.667, "CCSD(T)": 0.667, "ZBL": 0.643, "Kr–C": 0.638, "Molière": 0.727}, "formulas'_errors_in_%_of_r²SCAN's_area": {"ZBL": -3.3, "Kr–C": -4.1, "Molière": 9.2}, "nuclear_stopping": {"Ar on In": {"energy_in_the_laboratory_eV": 4044, "eV_Å²": {"r²SCAN": 1030.0, "ZBL": 996.0}}, "In on Ar": {"energy_in_the_laboratory_eV": 11623, "eV_Å²": {"r²SCAN": 2960.0, "ZBL": 2860.0}}}}]}, "electronic_states": {"about": "In r²SCAN. The screening is the energy as a share of the bare nuclei's repulsion. The spin is the excess of electrons with one spin over those with the other, or 2S. Where S² is well over S(S + 1), the determinant mixes several spin states, and its spin needn't be the true ground state's. Other methods' spins are given where their lowest configuration's differs. A dipole is positive if the second atom's end is. The next configuration's energy is over the lowest's, and is given only where one that was run lies within 1 eV. It has to differ in its numbers of σ, π, δ or φ electrons, or of doubly filled orbitals.", "values": [{"distance_Å": 0.25, "screening": 0.182, "electrons": "27 σ, 28 π, 12 δ", "spin": 1, "S²": 0.75, "highest_filled_level_eV": -3.17, "dipole_D": 1.73, "starts_tried": 5}, {"distance_Å": 0.3, "screening": 0.146, "electrons": "27 σ, 28 π, 12 δ", "spin": 1, "S²": 0.75, "highest_filled_level_eV": -2.97, "dipole_D": 2.25, "starts_tried": 7}, {"distance_Å": 0.35, "screening": 0.116, "electrons": "27 σ, 28 π, 12 δ", "spin": 1, "S²": 0.76, "highest_filled_level_eV": -4.8, "dipole_D": -2.68, "next_configuration_eV": 0.42, "starts_tried": 9}, {"distance_Å": 0.4, "screening": 0.0926, "electrons": "28 σ, 28 π, 11 δ", "spin": 1, "S²": 0.75, "highest_filled_level_eV": -2.24, "dipole_D": -4.11, "starts_tried": 17}, {"distance_Å": 0.45, "screening": 0.0756, "electrons": "28 σ, 29 π, 10 δ", "spin": 3, "S²": 3.76, "highest_filled_level_eV": -2.13, "dipole_D": -3.48, "spin_in_other_methods": {"LDA": 1}, "next_configuration_eV": 0.29, "starts_tried": 22}, {"distance_Å": 0.5, "screening": 0.0626, "electrons": "28 σ, 29 π, 10 δ", "spin": 3, "S²": 3.76, "highest_filled_level_eV": -2.29, "dipole_D": -3.13, "next_configuration_eV": 0.78, "starts_tried": 25}, {"distance_Å": 0.6, "screening": 0.0444, "electrons": "30 σ, 29 π, 8 δ", "spin": 1, "S²": 0.95, "highest_filled_level_eV": -3.18, "dipole_D": -3.22, "next_configuration_eV": 0.48, "starts_tried": 17}, {"distance_Å": 0.7, "screening": 0.0307, "electrons": "30 σ, 29 π, 8 δ", "spin": 1, "S²": 0.76, "highest_filled_level_eV": -2.7, "dipole_D": -0.94, "starts_tried": 13}, {"distance_Å": 0.8, "screening": 0.0212, "electrons": "30 σ, 29 π, 8 δ", "spin": 1, "S²": 0.76, "highest_filled_level_eV": -2.7, "dipole_D": -0.86, "starts_tried": 11}, {"distance_Å": 0.9, "screening": 0.0151, "electrons": "30 σ, 29 π, 8 δ", "spin": 1, "S²": 0.76, "highest_filled_level_eV": -2.76, "dipole_D": -1.5, "starts_tried": 11}, {"distance_Å": 1.0, "screening": 0.0111, "electrons": "30 σ, 29 π, 8 δ", "spin": 1, "S²": 0.76, "highest_filled_level_eV": -2.82, "dipole_D": -2.35, "starts_tried": 11}, {"distance_Å": 1.1, "screening": 0.00834, "electrons": "30 σ, 29 π, 8 δ", "spin": 1, "S²": 0.76, "highest_filled_level_eV": -2.84, "dipole_D": -3.2, "starts_tried": 10}, {"distance_Å": 1.2, "screening": 0.00629, "electrons": "30 σ, 29 π, 8 δ", "spin": 1, "S²": 0.76, "highest_filled_level_eV": -2.82, "dipole_D": -3.93, "starts_tried": 10}, {"distance_Å": 1.3, "screening": 0.00473, "electrons": "30 σ, 29 π, 8 δ", "spin": 1, "S²": 0.76, "highest_filled_level_eV": -2.78, "dipole_D": -4.49, "starts_tried": 9}, {"distance_Å": 1.4, "screening": 0.00354, "electrons": "30 σ, 29 π, 8 δ", "spin": 1, "S²": 0.76, "highest_filled_level_eV": -2.73, "dipole_D": -4.82, "starts_tried": 9}, {"distance_Å": 1.5, "screening": 0.00263, "electrons": "30 σ, 29 π, 8 δ", "spin": 1, "S²": 0.76, "highest_filled_level_eV": -2.69, "dipole_D": -4.95, "starts_tried": 9}, {"distance_Å": 1.6, "screening": 0.00195, "electrons": "30 σ, 29 π, 8 δ", "spin": 1, "S²": 0.76, "highest_filled_level_eV": -2.66, "dipole_D": -4.93, "starts_tried": 9}, {"distance_Å": 1.8, "screening": 0.00107, "electrons": "30 σ, 29 π, 8 δ", "spin": 1, "S²": 0.76, "highest_filled_level_eV": -2.65, "dipole_D": -4.53, "starts_tried": 8}, {"distance_Å": 2.0, "screening": 0.000589, "electrons": "30 σ, 29 π, 8 δ", "spin": 1, "S²": 0.76, "highest_filled_level_eV": -2.68, "dipole_D": -3.88, "starts_tried": 7}, {"distance_Å": 2.2, "screening": 0.000322, "electrons": "30 σ, 29 π, 8 δ", "spin": 1, "S²": 0.76, "highest_filled_level_eV": -2.73, "dipole_D": -3.14, "starts_tried": 6}, {"distance_Å": 2.4, "screening": 0.000174, "electrons": "30 σ, 29 π, 8 δ", "spin": 1, "S²": 0.76, "highest_filled_level_eV": -2.78, "dipole_D": -2.44, "starts_tried": 6}, {"distance_Å": 2.6, "screening": 9.01e-05, "electrons": "30 σ, 29 π, 8 δ", "spin": 1, "S²": 0.76, "highest_filled_level_eV": -2.84, "dipole_D": -1.83, "starts_tried": 6}, {"distance_Å": 2.8, "screening": 4.34e-05, "electrons": "30 σ, 29 π, 8 δ", "spin": 1, "S²": 0.76, "highest_filled_level_eV": -2.9, "dipole_D": -1.34, "next_configuration_eV": 0.78, "starts_tried": 6}, {"distance_Å": 3.0, "screening": 1.79e-05, "electrons": "30 σ, 29 π, 8 δ", "spin": 1, "S²": 0.76, "highest_filled_level_eV": -2.94, "dipole_D": -0.96, "next_configuration_eV": 0.55, "starts_tried": 6}, {"distance_Å": 3.25, "screening": 2.52e-06, "electrons": "30 σ, 29 π, 8 δ", "spin": 1, "S²": 0.76, "highest_filled_level_eV": -2.98, "dipole_D": -0.62, "next_configuration_eV": 0.34, "starts_tried": 6}]}, "convergence_with_the_basis": [{"distance_Å": 0.4, "r²SCAN_eV": {"double_zeta": 2969.9, "triple_zeta": 2941.7, "quadruple_zeta": 2937.1}, "triple_over_quadruple_in_%": 0.2}, {"distance_Å": 0.8, "r²SCAN_eV": {"double_zeta": 342.6, "triple_zeta": 336.6, "quadruple_zeta": 335.9}, "triple_over_quadruple_in_%": 0.2}, {"distance_Å": 1.4, "r²SCAN_eV": {"double_zeta": 32.9, "triple_zeta": 32.08, "quadruple_zeta": 31.98}, "triple_over_quadruple_in_%": 0.3}, {"distance_Å": 2.0, "r²SCAN_eV": {"double_zeta": 3.858, "triple_zeta": 3.739, "quadruple_zeta": 3.717}, "triple_over_quadruple_in_%": 0.6}], "against_VASP": {"about": "How close VASP's PAW files can come. These are other runs than those above: r²SCAN without spin and with Fermi smearing of 0.3 eV, for the pair and its atoms, so that both codes treat spin and occupations alike. The values are free energies. VASP had its PBE-made files, a cubic box of 11 Å and the stated cutoff. Its error is against PySCF with all electrons, and includes those of its frozen cores, its overlapping spheres, its cutoff and its box, and that of PySCF's basis. The box's reached 3.5% in tests with Cs, at 3 eV. VASP's error is given as a percentage only where the all-electron repulsion is over 3 eV. A null is a run that didn't converge or finish, as VASP's may not where its spheres overlap far.", "values": [{"distance_Å": 0.9, "all_electrons_eV": 213.5, "VASP_eV": {"Ar and In at 400 eV": 176.7, "Ar and In_d at 400 eV": 202.6, "Ar_GW and In_sv_GW at 900 eV": 218.7}, "error_in_%": {"Ar and In at 400 eV": -17.2, "Ar and In_d at 400 eV": -5.1, "Ar_GW and In_sv_GW at 900 eV": 2.5}}, {"distance_Å": 1.0, "all_electrons_eV": 141.4, "VASP_eV": {"Ar and In at 400 eV": 139.3, "Ar and In_d at 400 eV": 146.5, "Ar_GW and In_sv_GW at 900 eV": 146.9}, "error_in_%": {"Ar and In at 400 eV": -1.4, "Ar and In_d at 400 eV": 3.6, "Ar_GW and In_sv_GW at 900 eV": 3.9}}, {"distance_Å": 1.1, "all_electrons_eV": 96.34, "VASP_eV": {"Ar and In at 400 eV": 108.2, "Ar and In_d at 400 eV": 104.5, "Ar_GW and In_sv_GW at 900 eV": 100.9}, "error_in_%": {"Ar and In at 400 eV": 12.3, "Ar and In_d at 400 eV": 8.4, "Ar_GW and In_sv_GW at 900 eV": 4.8}}, {"distance_Å": 1.2, "all_electrons_eV": 66.61, "VASP_eV": {"Ar and In at 400 eV": 80.74, "Ar and In_d at 400 eV": 71.69, "Ar_GW and In_sv_GW at 900 eV": 69.85}, "error_in_%": {"Ar and In at 400 eV": 21.2, "Ar and In_d at 400 eV": 7.6, "Ar_GW and In_sv_GW at 900 eV": 4.9}}, {"distance_Å": 1.3, "all_electrons_eV": 46.25, "VASP_eV": {"Ar and In at 400 eV": 57.73, "Ar and In_d at 400 eV": 47.86, "Ar_GW and In_sv_GW at 900 eV": 48.11}, "error_in_%": {"Ar and In at 400 eV": 24.8, "Ar and In_d at 400 eV": 3.5, "Ar_GW and In_sv_GW at 900 eV": 4.0}}, {"distance_Å": 1.4, "all_electrons_eV": 32.12, "VASP_eV": {"Ar and In at 400 eV": 40.23, "Ar and In_d at 400 eV": 32.04, "Ar_GW and In_sv_GW at 900 eV": 33.0}, "error_in_%": {"Ar and In at 400 eV": 25.2, "Ar and In_d at 400 eV": -0.3, "Ar_GW and In_sv_GW at 900 eV": 2.7}}, {"distance_Å": 1.5, "all_electrons_eV": 22.31, "VASP_eV": {"Ar and In at 400 eV": 27.63, "Ar and In_d at 400 eV": 21.85, "Ar_GW and In_sv_GW at 900 eV": 22.65}, "error_in_%": {"Ar and In at 400 eV": 23.8, "Ar and In_d at 400 eV": -2.1, "Ar_GW and In_sv_GW at 900 eV": 1.5}}, {"distance_Å": 1.6, "all_electrons_eV": 15.52, "VASP_eV": {"Ar and In at 400 eV": 18.88, "Ar and In_d at 400 eV": 15.19, "Ar_GW and In_sv_GW at 900 eV": 15.63}, "error_in_%": {"Ar and In at 400 eV": 21.6, "Ar and In_d at 400 eV": -2.1, "Ar_GW and In_sv_GW at 900 eV": 0.7}}, {"distance_Å": 1.8, "all_electrons_eV": 7.596, "VASP_eV": {"Ar and In at 400 eV": 8.901, "Ar and In_d at 400 eV": 7.558, "Ar_GW and In_sv_GW at 900 eV": 7.595}, "error_in_%": {"Ar and In at 400 eV": 17.2, "Ar and In_d at 400 eV": -0.5, "Ar_GW and In_sv_GW at 900 eV": 0.0}}, {"distance_Å": 2.0, "all_electrons_eV": 3.787, "VASP_eV": {"Ar and In at 400 eV": 4.284, "Ar and In_d at 400 eV": 3.804, "Ar_GW and In_sv_GW at 900 eV": 3.776}, "error_in_%": {"Ar and In at 400 eV": 13.1, "Ar and In_d at 400 eV": 0.5, "Ar_GW and In_sv_GW at 900 eV": -0.3}}, {"distance_Å": 2.2, "all_electrons_eV": 1.921, "VASP_eV": {"Ar and In at 400 eV": 2.068, "Ar and In_d at 400 eV": 1.939, "Ar_GW and In_sv_GW at 900 eV": 1.912}}]}, "run_times": ["a free atom's levels in PySCF, in r²SCAN and then Hartree–Fock, to choose its frozen core, 2 runs (1 atoms): 3 s each on 16 vCPUs (AMD EPYC).", "all-electron runs of a free atom in PySCF: a search of its configurations in r²SCAN, and then LDA, PBE0, ωB97M-V, Hartree–Fock, MP2 and CCSD(T), 2 runs (1 atoms): 6 to 30 s each on 16 vCPUs (Intel Xeon).", "all-electron runs of the pair at each distance in PySCF: a search of its configurations in r²SCAN, and then LDA, PBE0, ωB97M-V, Hartree–Fock, MP2 and CCSD(T) (2 atoms): 1,759 s on 32 vCPUs (AMD EPYC).", "a search of the pair's configurations, in all-electron Hartree–Fock in PySCF (2 atoms): 280 s on 16 vCPUs (AMD EPYC).", "all-electron r²SCAN single points without spin in PySCF, of the pair and its atoms (2 atoms): 82 s on 16 vCPUs (AMD EPYC)."]}